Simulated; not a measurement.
{"material": "amorphous TiO₂ on InAs", "family": "amorphous insulators on silicon, germanium and other cubic channels", "design": {"channel": "InAs", "host": "Ti", "guest": null, "share": 0.1, "nitrogen": 0}, "what": "band alignment of amorphous TiO₂ and InAs(001), as the mean of 10 stacks", "method": "A stack is periodic, with two abrupt interfaces on InAs(001), and has no native oxide, interlayer or hydrogen. No fixed charge is added. Both of the channel's faces end in In. The insulator has just enough extra anions to take the electrons of the faces' cut bonds. The insulator was melted and quenched between the faces by the learned potential PET-MAD, with every mass set to 25 u, under restraints that keep the channel whole, its back bonds free of anions, the anions apart and the film unpolarised. Then r²SCAN relaxed it for up to about eight steps at one k-point, with the channel's inner planes held, and lined up the two sides by the potentials at their atoms. The insulator's edges are medians over 6 cells of the glass alone, which PET-MAD quenched and r²SCAN relaxed. They are from PBE0 with 1/ε∞ of exact exchange, in one snapshot of PET-MAD's zero-point and 300 K vibrations. The channel's edges are HSE06's at r²SCAN's lattice, with the valence edge raised as spin–orbit coupling raises r²SCAN's. The code is our DFT code, but for the channel's lattice and spin–orbit shift and the glass's ε∞, which are VASP's. VASP is version 6.6.1, in our patched build r9 for the channel, and our patched build r10 for the permittivity. Stacks and cells of the glass are tested by their structures, with limits of our own, and those that fail are left out of the means. A stack fails if no chain of bonds leads through its insulator, if it holds a molecule of N₂, or if it partly crystallised. A cell of the glass fails for either of the last two reasons, and also counts as partly crystallised if neighbouring cations' bond-order vectors q₆ overlap by over 0.5 on average. One with a bond between two anions is also run in r²SCAN on 2×2×2 k-points, and fails unless it has a gap of at least 0.5 eV there. Any that fail several tests are counted under only one. The method's own check against measurements was made without these tests. In 4 of the 6 cells of the glass that count, the conduction edge passes over a different number of empty levels in the snapshot than at rest, so its shift with the vibrations is partly a change of level. PET-MAD gives forces in two ways, as the gradient of its energy and by a quicker direct prediction, which needn't agree with it. The glass alone was quenched with the gradient. The stacks, and the glasses in the method's own check against measurements, were quenched with the direct forces. On average, the middles of the stacks' films are 94% as dense as the glass. The optical permittivity is from r²SCAN in VASP.", "check_against_measurements": {"summary": "This method failed its check, against internal photoemission from one group on 12 channels and photoemission from seven groups on silicon. Between channels, a change in the insulator's conduction edge over the channel's valence edge was 0.68 eV off (root mean square), where 0.5 was allowed and predicting no change gives 0.70. A change of insulator was 0.69 eV off for electrons, against 0.64, and 0.87 for holes, against 0.92. Without silica, both were about twice as far off as predicting no change. Against internal photoemission, the conduction edges of insulators other than silica lay 0.5 eV too low on silicon, on average, and 0.5 eV too high on germanium. Barriers for holes were 0.7 eV too high on average, and Al₂O₃'s and HfO₂'s on silicon 0.9 to 2.3 eV too high. Nine of the alloy channels weren't compared, SiGe among them. The channel's gap, which the barrier for electrons subtracts, is unchecked, as are the density, the permittivity and the bonds.", "properties": {}}, "caveats": ["The potential feels no long-range field, and it sets where the ions near the interface end up, and so the interface's dipole. Melting eight pairs again in r²SCAN moved their mean barriers by up to 0.7 eV, and the standard errors leave that out.", "A stack has a gap if r²SCAN gives it over 0.3 eV at its one k-point. The others are averaged in, and the mean is unsound if they are the majority.", "By our own rule, a cell is partly crystallised if its cations' strongest Bragg peak is over half a perfect crystal's. Glassy ones have 0.15 to 0.4 of it, and some lie between.", "The hybrid's gaps of these glasses can miss those of real films by about 2 eV either way. Silica's is 9.9 eV against a measured 8.9 (Afanas'ev and Stesmans, 2000)."], "percent_of_stacks_with_a_gap": 100.0, "channel_gap_ev": 0.236, "values": {"electron_barrier_ev": 1.975, "hole_barrier_ev": 2.606, "insulator_gap_ev": 4.817, "density_g_cm3": 3.211, "optical_permittivity": 4.547}, "standard_errors_of_sampling": {"electron_barrier_ev": 0.049, "hole_barrier_ev": 0.067, "insulator_gap_ev": 0.05, "density_g_cm3": 0.07, "optical_permittivity": 0.113}, "standard_deviation_between_stacks_ev": 0.129, "with_the_glass_edges_from": {"r2scan": {"electron_barrier_ev": 1.229, "hole_barrier_ev": 1.853}, "hse06": {"electron_barrier_ev": 1.773, "hole_barrier_ev": 2.492}, "dielectric_dependent_pbe0_at_rest": {"electron_barrier_ev": 2.025, "hole_barrier_ev": 2.726}}, "tests_of_the_structures": {"stacks": {"calculated": 10, "passed": 10}, "cells_of_the_glass": {"calculated": 6, "passed": 6}}, "definitions": "The barrier for holes is the channel's valence edge less the insulator's, and that for electrons is the insulator's conduction edge less the channel's. By our own rule, the glass's valence edge passes over one filled level for every 20 anions, which in oxides usually puts it 0.2 to 0.7 eV under the highest, and with nitrogen can put it further. Its conduction edge passes over up to as many empty levels that are spread over fewer than ten atoms.", "run_times": ["r²SCAN and HSE06 on the channel's crystal in our DFT code (8 atoms): 52 s on 16 vCPUs (AMD EPYC).", "melt and quench of the insulator on the channel with PET-MAD, 10 runs (256 atoms): 581 to 4,197 s each on 16 vCPUs (AMD EPYC, Intel Xeon).", "r²SCAN relaxation of the stack in our DFT code, 10 runs (256 atoms): 304 to 1,620 s each on 16 vCPUs (AMD EPYC, Intel Xeon).", "melt, quench and vibrations of the glass with PET-MAD, on its energy's gradient, 6 runs (105 atoms): 2,261 to 3,244 s each on 4 vCPUs (Intel Xeon).", "r²SCAN relaxation of the glass in our DFT code, 6 runs (105 atoms): 160 to 539 s each on 16 vCPUs (AMD EPYC).", "levels of the glass in our DFT code, once with HSE06 and twice with dielectric-dependent PBE0, 6 runs (105 atoms): 272 to 1,364 s each on 16 vCPUs (AMD EPYC, Intel Xeon)."]}